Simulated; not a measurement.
{"formula": "PuCuIn5", "space_group": "P4/mmm", "property": "Bader charges", "method": {"name": "r²SCAN, with Bader's analysis of the density", "program": "our DFT code", "known_error": "In our tests on over 100 crystals, our DFT code's and VASP's mean charges of an element differed by 0.01 e in the median, and by about 0.3 e at most, in perchlorates, where our DFT code's match a calculation with all the electrons."}, "notes": ["Sites are numbered by element in the order of the structure's list, and are given only where an element's atoms differ by 0.05 e or more.", "A Bader charge is not an oxidation state: in a salt it's usually smaller, and in an alloy it also counts how the atoms share the space.", "Our own script averages the atoms' charges, and gives any maximum of the density on a bond between two like atoms of a non-metal or metalloid to those atoms.", "Electrons between the atoms, as in an electride, count as an atom's unless the density has a maximum there.", "The values leave out spin–orbit coupling.", "The remaining notes are on the crystal's structure and ground state.", "A partly filled 5f shell has several states in r²SCAN, and a calculation can end in one that is up to 0.1 eV per atom above the lowest, with another gap and another ranking of the magnetic orders. In our tests, r²SCAN's volumes for metals with moments on plutonium ran from 6% too small to 10% too large.", "The ground state's moments on plutonium are the spins alone, without the orbital moments that spin–orbit coupling brings. The real moments on plutonium, and their order, may be quite different, and in many such metals they vanish.", "DFT can miss strong correlation in the 5f bands of plutonium, so the real states at the Fermi level may be quite different.", "r²SCAN can give a metal moments that are too large, or that the real one lacks, and can choose the wrong order."], "values": {"mean_charges_e": {"Pu": 1.04, "Cu": -0.39, "In": -0.13}, "charges_of_unlike_sites_e": {"In1": -0.27, "In2": -0.1}, "mean_basin_volumes_Å3": {"Pu": 22.7, "Cu": 16.5, "In": 24.7}}, "structure": {"cell": {"a": 4.688, "c": 7.411}, "sites": [["Pu", "1a", 0, 0, 0], ["Cu", "1b", 0, 0, 0.5], ["In", "1c", 0.5, 0.5, 0], ["In", "4i", 0, 0.5, 0.3002]], "relaxed_in": "r²SCAN", "starting_structure": "a calculated one from the Alexandria database"}, "ground_state": {"method": "r²SCAN", "program": "our DFT code", "energy_above_hull_meV_per_atom": 9, "magnetic_order": "antiferromagnetic"}, "run_times": {"this_property": ["Our DFT code, r²SCAN single point with Bader charges (14 atoms, 288 k-points, spin-polarised): 49 s on 16 vCPUs (Intel Xeon)."]}}